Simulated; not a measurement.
{"formula": "RbSb2(C2O4)F5", "space_group": "P2_12_12_1", "property": "orbital make-up of the electronic states", "method": {"name": "r²SCAN, with Löwdin's projections of the states", "program": "our DFT code", "known_error": "In our tests on 61 crystals, our DFT code and VASP agreed within 0.05 eV on a centre and 1 point on a share nine times in ten, but another choice of orbitals often changes a share by 10 to 60% of itself, and typically moves a centre by 0.1 eV, or by 0.3 for an early metal's d and 0.7 for a metal's p."}, "notes": ["Our DFT code projects the states on free atoms' orbitals, made orthogonal by Löwdin's method, and our own script averages over energy, so counts and shares are approximate.", "A shell's centre is the mean energy of the middle 80% of its filled states, over all its element's atoms, and its marks are the means around their 10% and 90% points. Its count includes its share of the bonds, so a formally empty shell has one too.", "Energies are from the valence-band top, and states are counted down to −12 eV, or −17 for Rb 4p and Sb 5s. A shell may have gaps between its marks, so its centre is a mean and needn't be a level. Weight in a distant band can pull a mark far out, and the centre too.", "The shares of the highest filled and the lowest empty state are means over any states that are degenerate with them. Those within 0.3 eV can differ, since a flatter band nearby can outweigh that state.", "The rest of the states lies in shells that aren't named, such as most elements' outer s, or in no orbital, as between the atoms. Most metals' empty p shells aren't projected on, so their neighbours' counts and shares take in part of that weight.", "These states are calculated without spin–orbit coupling, which would split Rb 4p and Sb 5p.", "The remaining notes are on the crystal's structure and ground state.", "The gap in r²SCAN is typically 20 to 30% too narrow, by our tests."], "caution": "Some of these results are doubtful; see the notes after them.", "structure": {"cell": {"a": 5.924, "b": 6.676, "c": 22.686}, "sites": [["Rb", "4a", 0.0189, 0.0059, 0.4953], ["Sb", "4a", 0.0125, 0.9892, 0.1146], ["Sb", "4a", 0.0314, 0.0483, 0.8591], ["C", "4a", 0.1798, 0.9451, 0.7355], ["C", "4a", 0.1851, 0.869, 0.2549], ["O", "4a", 0.0585, 0.7833, 0.221], ["O", "4a", 0.0567, 0.8662, 0.7744], ["O", "4a", 0.1974, 0.8856, 0.6835], ["O", "4a", 0.2182, 0.8165, 0.3094], ["F", "4a", 0.0686, 0.4244, 0.4696], ["F", "4a", 0.1791, 0.2314, 0.9189], ["F", "4a", 0.183, 0.2045, 0.0751], ["F", "4a", 0.2549, 0.8554, 0.8888], ["F", "4a", 0.2608, 0.8043, 0.0973]], "relaxed_in": "r²SCAN", "starting_structure": "a calculated one from the Materials Project"}, "values": {"filled_shells": {"Rb 4p": {"electrons_per_atom": 6.0, "centre_eV": -8.62, "lower_mark_eV": -8.8, "upper_mark_eV": -8.2}, "Sb 5s": {"electrons_per_atom": 1.7, "centre_eV": -5.72, "lower_mark_eV": -9.6, "upper_mark_eV": -0.6}, "Sb 5p": {"electrons_per_atom": 1.2, "centre_eV": -4.16, "lower_mark_eV": -7.2, "upper_mark_eV": -0.9}, "C 2p": {"electrons_per_atom": 1.9, "centre_eV": -6.85, "lower_mark_eV": -11.2, "upper_mark_eV": -3.2}, "O 2p": {"electrons_per_atom": 4.7, "centre_eV": -3.85, "lower_mark_eV": -8.0, "upper_mark_eV": -1.1}, "F 2p": {"electrons_per_atom": 5.6, "centre_eV": -3.78, "lower_mark_eV": -6.0, "upper_mark_eV": -2.6}}, "shares_within_0.3_eV_of_the_valence_band_top_percent": {"O 2p": 55, "Sb 5s": 16, "F 2p": 12, "Sb 5p": 7, "C 2p": 4, "the rest": 6}, "shares_within_0.3_eV_of_the_conduction_band_bottom_percent": {"C 2p": 43, "O 2p": 42, "Sb 5p": 8, "F 2p": 1, "the rest": 5}, "shares_of_the_highest_filled_state_percent": {"O 2p": 53, "Sb 5s": 16, "F 2p": 12, "Sb 5p": 8, "C 2p": 5, "the rest": 6}, "shares_of_the_lowest_empty_state_percent": {"C 2p": 41, "O 2p": 39, "Sb 5p": 11, "F 2p": 2, "Sb 5s": 1, "the rest": 7}}, "ground_state": {"method": "r²SCAN", "program": "our DFT code", "energy_above_hull_meV_per_atom": 36, "magnetic_order": "none"}, "notes_on_the_results": {"notes": ["What a shell has below the lowest energy that is counted, as in the 2s bands of N, O and F, is left out, so its count can be short. That limit may run through a band here, so the marks and centres of C 2p may depend on it.", "The highest energy at which Rb 4p holds most of the states is −8.42 eV, and the next band begins 0.25 eV above that."]}, "run_times": {"this_property": ["Our DFT code, r²SCAN single point with density of states (56 atoms, 60 k-points, 270-point k-mesh for the density of states): 6.3 min on 16 vCPUs (AMD EPYC)."]}}